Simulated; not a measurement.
{"property": "adsorption energy", "adsorbate": "Mo(CO)6", "adsorbate_name": "hexacarbonylmolybdenum", "adsorbate_formula": "C6MoO6", "surface": "dried amorphous SiO₂, with strained, exposed Si and 1.4 free OH per nm²", "series": ["Adsorption of compounds of Mo on dried amorphous SiO₂, with strained, exposed Si and 1.4 free OH per nm², changing the ligands", "Adsorption of Mo(CO)6 on amorphous SiO₂, changing how the surface is ended"], "definition": "The energy of the slab with one adsorbate, less those of the relaxed clean slab and the free adsorbate, so that a negative one means binding. It has no zero-point, thermal or spin–orbit term.", "method": "Plane-wave PAW DFT, with a dipole correction and Gaussian smearing of 0.01 eV, extrapolated to none. r²SCAN+rVV10 relaxed the slabs at a cutoff of 570 eV with the Γ point. rev-vdW-DF2, RPBE-D3, HSE06-D3 and ωB97M-V are self-consistent single points on those structures, at 510 eV (570 for ωB97M-V). D3 is the dftd3 library's, with zero damping for RPBE and Becke–Johnson damping for HSE06. The free adsorbate is in a box, at Γ, relaxed from a conformer that the learned potential OrbMol chose. The DFT code's cutoffs are the middle of a smooth edge, and its single points have its search for lower electronic states. The slab's runs have no spin, and that with the adsorbate was tested for a magnetic state.", "slab": "The slab was cut from a glass that the learned potential PET-MAD-S 1.6 quenched from the melt, and that r²SCAN+rVV10 relaxed to zero stress. Its lower part is held, and the cut bonds there are capped with H or OH. That potential chose which silanols to condense, and annealed the top, and r²SCAN+rVV10 then chose among several forms. Its cell has 58 O, 29 Si and 8 H, and one adsorbate on one side, which is 0.69 per nm².", "search": "The learned potential PET-MAD with D3 and another learned potential proposed poses from 240 starts and 52 further moves. DFT took a few steps in 10 trials, and went on to relax 5. The search was for the whole molecule, and didn't look for its reactions, whose products may lie much lower. Starts were put in contact, so a barrier may lie between the gas and a structure here.", "known_errors": "Against 14 measured energies of small molecules on hydroxylated silica, r²SCAN+rVV10 failed our check. It missed them by 0.51 eV on average (95% of their mean), mostly binding too strongly, and changes between like cases by 0.30 eV (326%). The other methods' errors in the energies were 83% in rev-vdW-DF2, 78% in RPBE-D3, 101% in HSE06-D3 and 93% in ωB97M-V. All but one of those cases set a powder against the best site of a small patch of glass, which has deep hollows and strained Si. They leave out additions across a Si–O bond, by a rule made after the first results. On quartz, the one crystal, r²SCAN+rVV10's error was 5%. None of those adsorbates had Mo. In 76 adsorptions of molecules on silicon and, less often, its oxide and nitride, mostly weak ones, the mean differences from our values corrected to CCSD(T) were 8% (0.05 eV) for r²SCAN+rVV10, 10% for rev-vdW-DF2, 12% for ωB97M-V, 15% for RPBE-D3 and 17% for HSE06-D3. In 70 random cases, two searches that were at least as thorough as this one differed by over 0.05 eV in five (by up to 1.2 eV, or about 50%), and in a sixth only one of them found a minimum with the molecule whole. So a lower structure is missed in a few per cent or more. In 25 cases, 1.3 to 2 times the area moved the energy by 0.02 eV on average (1%), and 0.19 at most. In 27 cases on nine crystalline faces, a slab half as thick again moved it by 0.01 eV on average (1%) and 0.08 at most, but on rutile TiO₂(110) the thickness moved it by up to 0.3 eV (12%). ", "notes": ["This is one patch of 1.5 nm² of one glass, whose sites differ from each other and from other patches'. It has strained small rings, and hollows about 5 Å deep. Its two silanols are a vicinal pair, with no hydrogen bond. One top Si is strongly flattened, and may be unusually reactive.", "The energies here count from a higher, metastable form."], "adsorption_energy_eV": {"r²SCAN+rVV10": -0.67, "rev-vdW-DF2": -0.51, "RPBE-D3": -0.57, "HSE06-D3": -0.77, "ωB97M-V": -0.71}, "agreement": "The 5 functionals agree on the sign. They span 0.26 eV, or 39% of r²SCAN+rVV10's value.", "log10_of_the_desorption_rate_per_s": {"about": "Only an estimate, which takes the binding energy for the barrier. Its prefactor of 1e16 per second is assumed, and could be off by two or three powers of ten. Each 0.1 eV of error in the energy is about another, and r²SCAN+rVV10 mostly binds too strongly, so the true rate is probably higher, and may lie outside the range. A reaction may come first.", "150 °C": {"r²SCAN+rVV10": 8, "range_over_the_functionals": [7, 10]}, "300 °C": {"r²SCAN+rVV10": 10, "range_over_the_functionals": [9, 12]}}, "in_r²SCAN+rVV10": {"geometry": {"about": "A bond here is a distance within 0.4 Å of the sum of two covalent radii, or 0.3 Å with H.", "binding": "No atom of it is within bonding distance of the surface, and it has no ordinary hydrogen bond.", "pair_that_comes_nearest_to_a_bond_ang": {"adsorbate O to surface Si": 3.14}, "height_of_its_lowest_O_over_the_outermost_O_ang": -1.92, "largest_move_in_the_slab_but_for_H_ang": {"O": 0.17}, "shortest_distance_to_its_periodic_images_ang": 6.25}, "parts_of_the_energy_eV": {"straining_the_slab": 0.02, "straining_the_adsorbate": 0.05, "between_its_periodic_images_without_the_slab": 0.0, "joining_the_two_in_those_shapes": -0.74}, "rVV10's_term_within_the_whole_eV": -0.52, "bader_charges_e": {"net_on_the_adsorbate's_atoms": -0.01}, "dipole_of_the_free_adsorbate_debye": 0.0, "shift_of_the_vacuum_level_on_adsorption_eV": 0.06, "other_relaxed_structures": [{"binding": "No atom of it is within bonding distance of the surface. It accepts 1 hydrogen bond.", "energy_from_the_same_zero_eV": -0.66}, {"binding": "1 of its O is bonded to 1 Si of the surface; 1 of its C is bonded to 1 O of the surface. It has gone into one of the slab's bonds. Within the slab 1 Si–O bond opened.", "energy_from_the_same_zero_eV": -0.41}], "structure": {"about": "In Å, from the slab's nearest atom, with z along the outward normal.", "cell_ang": [[12.048, 0.0, 0.0], [-0.184, 12.041, 0.0], [0.0, 0.0, 31.0]], "adsorbate": ["Mo 4.05 -0.56 0.67", "C 2.43 -1.34 -0.30", "O 1.56 -1.85 -0.84", "C 3.03 -0.67 2.45", "O 2.42 -0.71 3.41", "C 3.42 1.39 0.60", "O 3.12 2.49 0.63", "C 4.67 -2.49 1.00", "O 4.96 -3.56 1.28", "C 4.90 -0.27 -1.18", "O 5.30 -0.03 -2.22", "C 5.77 0.07 1.62", "O 6.73 0.37 2.15"], "nearest_atoms_of_the_slab": ["H 0.00 0.00 0.00", "O 7.75 -1.54 -2.87", "O 0.46 0.84 -0.10", "O 6.76 -2.91 -1.08", "O 0.53 3.34 -0.71", "O 2.41 2.81 -2.35", "O 5.53 -5.36 -1.21", "Si 1.68 4.10 -1.64", "O 2.95 5.09 -1.20", "O 2.59 -2.55 -3.84", "O 2.26 0.14 -3.37", "O 7.61 2.10 -0.51", "O 8.34 -0.32 -0.78", "Si 8.05 -1.85 -1.31", "O 4.57 2.64 -4.39", "Si 1.85 -1.16 -4.29", "O 8.52 1.39 -2.94", "O 0.25 -1.33 -4.18", "O -1.37 -2.89 -2.74", "Si 6.75 -4.41 -1.79", "Si 8.69 1.21 -1.32", "Si -0.22 1.92 -1.10"]}}, "orbital_levels_from_the_vacuum_eV": {"about": "A thin slab's edges differ from a thick crystal's, and may be those of either face. An empty level within 1.2 eV of the vacuum is left out.", "r²SCAN+rVV10": {"clean_slab_over_the_whole_zone": {"highest_filled": -8.0, "lowest_empty": -2.19}, "free_adsorbate": {"highest_filled": -6.56, "lowest_empty": -2.65}, "with_the_adsorbate_on_the_mesh": {"highest_filled": -6.44, "lowest_empty": -2.68, "shares_of_those_on_the_adsorbate": [0.99, 0.98]}}, "HSE06": {"clean_slab_over_the_whole_zone": {"highest_filled": -8.93, "lowest_empty": -2.01}, "free_adsorbate": {"highest_filled": -6.91, "lowest_empty": -2.27}, "with_the_adsorbate_on_the_mesh": {"highest_filled": -6.76, "lowest_empty": -2.26, "shares_of_those_on_the_adsorbate": [0.99, 0.97]}}}, "runs_below": "They are those on the slab with its adsorbate, and any that ran out of memory. The references' had like inputs, and are left out with their warnings. The first steps were stopped after six on purpose, which the DFT code can call a failure.", "run_times": ["relaxations with a learned potential, and not DFT (108 atoms): 60 s on one shared H100.", "search for poses with the learned potential PET-MAD-S 1.6.0 and D3 (108 atoms): 1,181 s on 16 vCPUs (Intel Xeon).", "r²SCAN+rVV10 first steps from several poses in the DFT code, 3 runs (108 atoms): 325 to 821 s each on 8 vCPUs (Intel Xeon).", "r²SCAN+rVV10 relaxation, 5 runs (108 atoms): 208 to 342 s each on 8 vCPUs (AMD EPYC).", "r²SCAN+rVV10 single point, 4 runs (108 atoms): 145 to 617 s each on 8 vCPUs (AMD EPYC, Intel Xeon).", "rev-vdW-DF2 and RPBE single points (108 atoms): 50 s on 8 vCPUs (AMD EPYC).", "HSE06 single point (108 atoms): 379 s on 8 vCPUs (Intel Xeon).", "run in the DFT code that needed more memory: 516 s on 8 vCPUs (AMD EPYC).", "ωB97M-V single point (108 atoms): 423 s on 16 vCPUs (AMD EPYC)."]}